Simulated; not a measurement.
{"formula": "Sc8CoZn2", "space_group": "C2/m", "property": "relaxed structure and formation energy", "method": {"name": "r²SCAN", "program": "dft", "known_error": "On magnetic metals in our tests, it missed measured formation enthalpies by 0.08 eV per atom and volumes by 2% on average. Its competing phases and elements may have used any of our builds. Put on one zero, their energies agreed within 0.13 meV per atom in nine of ten, but about one magnetic run in fifty ended in another state."}, "notes": ["A learned potential took the relaxation's first steps, and DFT finished it. No distortion of lower symmetry was looked for, except any that an order of spins or orbitals brings, so the crystal may be unstable against one.", "The hull is built from a list of measured and predicted phases of these elements, in the same method. Most of those were relaxed by a learned potential and then loosely by DFT, which in a few left the potential's cell as it was.", "In our tests the cohesive energies of 22 transition metals missed by 0.4 eV per atom on average, and a compound carries its elements' errors in proportion.", "The states at the Fermi level are averaged over about 0.1 eV.", "A label such as Sc1 counts that element's sites, in the structure's order.", "The formation energy is relative to hcp Sc (ferromagnetic in r²SCAN, unlike the real metal; the moments lower that metal by about 40 meV per Sc atom), ferromagnetic fcc Co (lower in r²SCAN than its usual form) and hcp Zn.", "Our list of phases has no other structure of this formula, so none was compared.", "r²SCAN puts the magnetic metals Cr, Fe and Co too low in energy beside many of their compounds, so one that has been made can seem unstable, most of all where that element is among its competing phases. In our tests, the formation energies of CoSb, Co₂P, Zr₂Co, HfCo₂, FeGe, FeSi and Cr₃Si lay about 0.1 to 0.2 eV per atom above measured ones, but those of Pt's alloys with Cr or Fe (CrPt₃, FePt, FePt₃ and Fe₃Pt) lay about as far below.", "r²SCAN can give a metal moments that are too large, or that the real one lacks, and can choose the wrong order."], "caution": "Some of these results are doubtful; see the notes after them.", "structure": {"cell": {"a": 16.074, "b": 4.8, "c": 6.265, "beta": 109.49}, "sites": [["Sc", "4i", 0.0909, 0, 0.4386], ["Sc", "4i", 0.1598, 0, 0.9661], ["Sc", "4i", 0.303, 0, 0.6991], ["Sc", "4i", 0.4767, 0, 0.2116], ["Co", "2a", 0, 0, 0], ["Zn", "4i", 0.3195, 0, 0.29]], "relaxed_in": "r²SCAN", "before_relaxation": {"source": "a calculated one from the Alexandria database", "space_group": "C2/m", "cell": {"a": 15.939, "b": 4.819, "c": 6.296, "beta": 110.1}, "sites": [["Sc", "4i", 0.0915, 0, 0.4292], ["Sc", "4i", 0.1562, 0, 0.9582], ["Sc", "4i", 0.3028, 0, 0.7057], ["Sc", "4i", 0.478, 0, 0.2137], ["Co", "2a", 0, 0, 0], ["Zn", "4i", 0.3192, 0, 0.2948]]}}, "values": {"formation_energy_eV_per_atom": -0.189, "energy_above_hull_meV_per_atom": 28, "cohesive_energy_eV_per_atom": 3.82, "band_gap_eV": 0.0, "states_at_fermi_level_per_eV_per_atom": 0.56, "unenhanced_sommerfeld_coefficient_mJ_per_K2_per_mol_of_atoms": 1.31, "density_g_per_cm3": 4.0, "volume_Å3_per_atom": 20.72, "magnetic_order": "antiferromagnetic", "kind_of_order_is_decided_in_this_method": false, "net_moment_μB_per_formula_unit": 0.0, "dimensions_of_bonding": 3, "is_polar": false, "nearest_neighbours_Å": {"Sc–Co": 2.65, "Sc–Zn": 2.66}, "neighbours": {"Sc1": "1 Co at 2.65 Å, 2 Zn at 3.02 Å and 10 Sc at 3.07 to 3.65 Å", "Sc2": "1 Co at 2.65 Å, 3 Zn (1 at 2.69 and 2 at 2.97 Å) and 9 Sc at 3.11 to 3.68 Å", "Sc3": "3 Zn (1 at 2.66 and 2 at 3.12 Å) and 10 Sc at 3.11 to 3.48 Å", "Sc4": "1 Zn at 2.73 Å, 2 Co at 2.83 Å and 10 Sc at 2.99 to 3.65 Å", "Co": "8 Sc (4 at 2.65 and 4 at 2.83 Å) [cube]", "Zn": "9 Sc at 2.66 to 3.12 Å"}, "lowest_mixture_of_other_formulas": [{"formula": "Sc2CoZn", "space_group": "P4/mmm", "share_of_atoms": 0.364, "formation_energy_eV_per_atom": -0.376, "structure_is_from": "Alexandria"}, {"formula": "Sc", "share_of_atoms": 0.364}, {"formula": "Sc2Zn", "space_group": "Pnma", "share_of_atoms": 0.273, "formation_energy_eV_per_atom": -0.295, "structure_is_from": "OQMD"}], "energy_above_that_mixture_meV_per_atom": 28}, "notes_on_the_results": {"notes": ["The magnetic order is undecided, since the lowest states are too close to rank with confidence."]}, "run_times": {"relaxation_and_ground_state": ["The learned potential PET-OMat, first guess at the structure, which DFT may not use (11 atoms): 9 s on 4 vCPUs (AMD EPYC).", "r²SCAN single point, 2 runs (11 atoms): 12 s (48 k-points, spin-polarised) and 12 s (200 k-points, light settings) on 4 vCPUs (AMD EPYC).", "r²SCAN single point, 14 runs (spin-polarised): from 10 s (11 atoms, 240 k-points, light settings) to 2.5 min (44 atoms, 84 k-points, light settings) on 16 vCPUs (AMD EPYC), summing to 9.1 min.", "r²SCAN relaxation (11 atoms, 200 k-points, spin-polarised, 5 steps): 26 s on 16 vCPUs (AMD EPYC).", "r²SCAN single point with band energies (22 atoms, 200 k-points, bands at 154 k-points, spin-polarised): 2.1 min on 16 vCPUs (AMD EPYC).", "Together these used 3.1 vCPU-hours."]}}